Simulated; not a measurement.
{"formula": "TlF3", "space_group": "Pnma", "property": "surface energy and band edges", "of": {"face": "(1 0 0)", "termination": "F, with 2 F at 1.78 Å, Tl at 1.98 Å and F at 2.95 Å beneath it as cut"}, "method": {"name": "r²SCAN on a slab, with HSE06 for the band edges that are marked so", "program": "our DFT code", "known_error": "In our tests on ten faces, ionisation energies were on average 0.4 eV off in HSE06 and 0.8 in r²SCAN, and up to 1.1 and 1.7 too low (MgO), and seven faces' affinities 0.3 and 0.4 eV off on average, and up to 0.9 and 1.2; the surface energy is untested."}, "notes": ["The band edges are the crystal's own, and leave out the face's states in the gap.", "The cut isn't flat, but goes round some atoms.", "The cut breaks 17.7 Tl–F (2.20 to 2.29 Å) bonds per nm², for the two new faces together.", "The slab is bare and stoichiometric. A learned potential (PET-OMat) chose its cut and starting positions, from which r²SCAN relaxed it, with its middle held. A reconstruction may have been missed.", "The remaining notes are on the crystal's structure and ground state.", "The gap of a halide in r²SCAN is typically 25 to 35% too narrow, by our tests."], "caution": "Some of these results are doubtful; see the notes after them.", "structure": {"cell": {"a": 5.908, "b": 7.023, "c": 4.828}, "sites": [["Tl", "4c", 0.1296, 0.25, 0.04], ["F", "4c", 0.464, 0.25, 0.8682], ["F", "8d", 0.1627, 0.5675, 0.8405]], "relaxed_in": "r²SCAN", "starting_structure": "a measured one from the Crystallography Open Database", "slab": {"atoms": 48, "thickness_A": 17.7, "surface_cell": {"a": 4.83, "b": 7.02, "gamma": 90.0}}}, "values": {"surface_energy_J_per_m2": 0.69, "ionisation_energy_eV": 10.69, "electron_affinity_eV": 8.71, "ionisation_energy_hse06_eV": 11.89, "electron_affinity_hse06_eV": 8.58, "gap_at_face_eV": 1.47, "filled_surface_states_above_valence_top_eV": 0.51, "tensile_surface_stress_averaged_over_directions_N_per_m": 0.3, "outer_atoms_move_out_from_slab_middle_A": {"F": -0.56}}, "ground_state": {"method": "r²SCAN", "program": "our DFT code", "energy_above_hull_meV_per_atom": 0, "magnetic_order": "none"}, "notes_on_the_results": {"notes": ["Relaxing moves F atoms by up to 2.2 Å, so the values are of a face that has rearranged, and may no longer end as it was cut.", "The values leave out spin–orbit coupling, which takes the crystal's gap from 1.98 to 2.00 eV, and can move both band edges.", "The remaining notes are on the crystal's structure and ground state.", "Only estimates put some other structures of this formula higher, so one may still be lower. They rest partly on a stored DFT result in VASP's r²SCAN, shifted by a fit to the scale of our DFT code's r²SCAN, and partly on a structure that a learned potential relaxed, and DFT didn't."]}, "run_times": {"this_property": ["The learned potential PET-OMat, first guess at the structure, which DFT may not use (16 atoms): 7 s on 4 vCPUs (AMD EPYC).", "The learned potential PET-OMat, screening and relaxations of candidate slabs, 3 runs (at most 128 atoms): from 1.8 min (1 face) to 9.5 min (14 faces) on 16 vCPUs (AMD EPYC), summing to 14 min.", "Our DFT code, r²SCAN relaxation in a fixed cell, 8 runs (cell with vacuum): from 15 s (32 atoms, 12 k-points, 5 steps) to 73 s (128 atoms, 3 k-points, 7 steps) on 16 vCPUs (Intel Xeon), summing to 4.9 min.", "Our DFT code, r²SCAN single point, 9 runs (cell with vacuum): from 10 s (32 atoms, 20 k-points) to 2.2 min (128 atoms, 8 k-points) on 16 vCPUs (Intel Xeon), summing to 6.6 min.", "Our DFT code, r²SCAN single point, 6 runs: from 7 s (16 atoms, 75 k-points) to 32 s (32 atoms, 6 k-points, cell with vacuum) on 4 vCPUs (Intel Xeon), summing to 2.0 min.", "Our DFT code, r²SCAN single point with band energies, 4 runs (cell with vacuum): from 30 s (48 atoms, 15 k-points, bands at 22 k-points) to 3.9 min (128 atoms, 8 k-points, bands at 22 k-points) on 16 vCPUs, summing to 8.2 min.", "Our DFT code, r²SCAN single point with band energies, 2 runs (16 atoms, 54 k-points, bands at 1 k-point): 12 s each on 4 vCPUs (Intel Xeon).", "Our DFT code, HSE06 single point with band energies (16 atoms, 54 k-points, bands at 1 k-point): 17 s on 16 vCPUs (Intel Xeon).", "Our DFT code, HSE06 single point, 4 runs (cell with vacuum): from 32 s (32 atoms, 9 k-points) to 3.3 min (80 atoms, 3 k-points) on 16 vCPUs (Intel Xeon), summing to 8.0 min.", "Together these used 11 vCPU-hours.", "These runs were for 4 cuts of its faces together."]}}